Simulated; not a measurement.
{"material": "amorphous SiO₂/largely crystalline HfO₂ with an oxide layer of 50% Sn and 50% W, at 10.9×10¹⁴ cations/cm²", "family": "thinner and thicker dipole layers between amorphous silica and largely crystalline hafnia", "design": {"dopant": "W", "codopant": "Sn", "share": 50, "cations": 12}, "added_cations_1e14_per_cm2": {"Sn": 5.44, "W": 5.44}, "method": "Learned potentials made this structure. NEP89 quenched the two films, and PET-MAD relaxed them, and then, with every mass set to 25 u, melted the middle of the stack at 5000 K, held it at 3200 K for 4.5 ps, cooled it to 1400 K in 9 ps and then to 100 K, and relaxed it. r²SCAN at 500 eV (PAW, Γ point, dipole correction) then relaxed it for up to 12 steps, towards 0.12 eV/Å. Atoms tagged 0 stayed where the potentials put them, and those tagged 2 moved as one body. The undoped stacks' and crystalline oxides' values were calculated beforehand in the DFT code, with the same PAW files. A threshold shift is the vacuum step of a blank, which is the same stack with a layer of HfO₂, less this stack's. The blank's layer has as many cations as this one. What HSE06 adds to the blank is taken from a blank with eight. No cell was tested for whether bonds still join the silica to the hafnia.", "check_against_measurements": "At this dose the method failed its check. With La, Al and Y, mean shifts from the blank were 0.37 V off, where predicting no shift gives 0.29, though the three came out in the measured order. From the stack with no layer, which wasn't the check's zero, they were 0.20 V off. The measured values were interpolated or scaled from other doses, and the other elements and quantities are unchecked at this one. No measured shift was compared for Sn. No measured shift was compared for W.", "limits": "There is no silicon channel, gate metal or fixed charge, and the layer was put at the interface by hand. The potentials have no explicit long-range electrostatics. PET-MAD's energies favour large dipoles more than r²SCAN's do, so it probably exaggerates differences between layers. The slab's free faces can set its gap. The melt's height is fixed by an assumed volume for each oxide, which the added thickness mostly repeats.", "note": "This is one small glass. Its step scatters from glass to glass by 0.6 to 1.2 V, depending on the layer, so only the mean of many is a prediction. A state's shares are as the DFT code divides it among the atoms, and another division would give other shares.", "zero_of_the_shifts": "The blank only adds HfO₂ to HfO₂, which should shift nothing, yet its vacuum step lies 0.41 ± 0.05 V from that of the stack with no layer, for an unknown cause. So the zero of these shifts is unsure by about that much, and those from the blank were mostly more negative than the measured ones.", "threshold_shift_of_all_cells_V": {"mean": -0.424, "standard_error": 0.084, "cells": 115, "mean_from_the_stack_with_no_layer": -0.031}, "r2SCAN": {"vacuum_step_hafnia_less_silica_eV": 0.369, "slab_gap_eV": 1.753, "highest_filled_state_shares": {"Si": 0.0, "O": 0.95, "Hf": 0.05, "W": 0.0, "Sn": 0.0}, "lowest_empty_state_shares": {"Si": 0.03, "O": 0.47, "Hf": 0.0, "W": 0.32, "Sn": 0.19}, "threshold_shift_V": -2.597, "largest_force_left_eV_per_angstrom": 0.059, "dopants": {"Sn": {"effective_coordination_number": 4.57, "oxygen_bond_angstrom": 1.998, "share_of_its_oxygens_on_Si": 0.46, "share_of_its_oxygens_on_Hf": 0.17}, "W": {"effective_coordination_number": 4.32, "oxygen_bond_angstrom": 1.814, "share_of_its_oxygens_on_Si": 0.17, "share_of_its_oxygens_on_Hf": 0.25}}, "Si_O_Si_bridges": 41, "oxygens_on_one_Si": 14, "O_O_bonds": 0}, "structure_from_the_learned_potentials": {"cell_angstrom": [10.5, 10.5, 32.0], "elements": "Si O O O O O O Si O Si O O Si O Si Si O O O O O O O Si O Si Si Si O Si O O Si O Si O O O Si Si O O O O O O Si Si O O O O O O Si Si O O O O O Si Si O O O O Si O Si O Si O Hf Hf O Hf Hf Hf O O Hf Hf O O Hf Hf O Hf O O O O O O O Hf O Hf Hf O O O Hf O O O O O O Hf O O Hf O O O Hf O O O Hf O O O Hf O Hf O O O O O O O Hf Hf O Hf Hf O O O O O O O W O O W O O Sn Sn W O O W Sn W O O O O O O O O Sn O O O O O O O W Sn O Sn O O O O O", "tags": "000101010101000101100110101010011100000101101001111000110010110010111110122221212221221211212122211112212211221111111222222112211121212112212111111111111111111111111111111111111111111111", "positions_angstrom": [[4.192, 7.309, 6.342], [10.113, 2.678, 7.018], [5.676, 0.878, 5.22], [9.126, 5.816, 12.399], [7.445, 2.252, 6.725], [3.469, 5.257, 12.264], [2.158, 2.069, 6.496], [4.573, 4.545, 13.199], [2.629, 6.923, 6.114], [4.761, 2.219, 11.192], [1.363, 6.406, 8.442], [1.164, 8.992, 9.589], [7.486, 5.762, 8.676], [6.693, 7.176, 8.563], [5.198, 10.013, 6.039], [7.581, 1.636, 10.295], [8.448, 8.192, 6.475], [7.834, 5.452, 10.219], [5.344, 8.74, 10.021], [10.499, 6.681, 6.075], [5.989, 3.708, 5.352], [1.071, 1.219, 10.51], [9.771, 9.934, 11.065], [3.377, 1.341, 7.292], [8.147, 2.229, 11.733], [1.363, 6.176, 6.815], [7.855, 1.954, 13.329], [5.959, 2.256, 6.102], [4.292, 10.044, 13.772], [1.162, 3.162, 7.178], [6.44, 9.789, 7.06], [3.37, 2.816, 10.594], [1.094, 7.354, 9.719], [6.105, 2.344, 10.193], [8.837, 1.728, 7.323], [5.156, 6.067, 5.982], [8.263, 9.516, 8.878], [6.666, 4.734, 7.722], [5.213, 7.354, 9.18], [3.869, 1.25, 17.217], [4.788, 8.552, 5.436], [4.353, 1.365, 15.634], [4.632, 6.241, 10.191], [4.737, 2.256, 7.202], [6.176, 9.924, 15.621], [1.644, 3.34, 8.734], [6.424, 5.077, 6.128], [0.869, 10.107, 10.783], [10.013, 1.063, 16.619], [9.599, 6.21, 18.015], [1.142, 8.039, 19.205], [8.926, 6.031, 7.993], [8.643, 1.626, 8.93], [3.774, 10.405, 6.708], [5.314, 0.469, 14.715], [8.798, 6.534, 11.01], [4.245, 7.67, 7.94], [7.83, 5.786, 5.628], [2.772, 0.112, 17.473], [1.404, 4.589, 6.492], [7.985, 7.963, 11.08], [8.384, 9.403, 10.451], [8.938, 6.659, 6.482], [8.978, 0.225, 6.71], [1.712, 9.724, 12.085], [2.813, 1.052, 8.789], [10.142, 6.939, 10.27], [2.169, 2.157, 9.738], [9.127, 1.031, 13.848], [3.582, 6.591, 11.403], [4.021, 4.654, 14.718], [8.029, 9.513, 7.268], [6.121, 9.666, 21.212], [9.556, 1.519, 26.353], [4.308, 9.352, 25.252], [0.81, 7.913, 26.777], [6.057, 1.517, 26.354], [0.711, 3.107, 21.249], [9.556, 6.768, 26.352], [4.307, 6.854, 22.936], [2.558, 8.236, 24.96], [7.806, 9.355, 25.256], [2.558, 6.765, 26.349], [0.853, 4.29, 23.108], [0.804, 5.472, 26.719], [0.807, 4.102, 25.251], [9.654, 5.686, 22.625], [7.802, 5.475, 26.726], [2.567, 0.627, 22.602], [8.802, 9.236, 15.382], [7.808, 2.667, 26.78], [9.558, 9.437, 21.315], [6.058, 2.988, 24.964], [0.716, 1.628, 22.683], [7.809, 7.916, 26.78], [4.307, 7.913, 26.778], [7.806, 4.105, 25.254], [7.832, 4.382, 23.168], [7.717, 8.411, 21.44], [6.059, 0.525, 22.646], [7.786, 9.621, 23.156], [2.558, 2.985, 24.959], [4.305, 2.664, 26.778], [4.355, 8.356, 21.398], [7.802, 0.226, 26.728], [9.545, 0.266, 24.769], [3.717, 4.807, 20.083], [6.052, 7.191, 21.176], [0.81, 2.664, 26.777], [2.553, 0.261, 24.767], [2.516, 5.785, 22.616], [7.963, 6.876, 22.755], [8.027, 8.316, 19.387], [4.498, 3.114, 21.298], [9.457, 4.214, 21.217], [2.586, 7.258, 21.226], [4.322, 8.478, 19.383], [0.808, 9.352, 25.252], [9.556, 8.24, 24.964], [6.053, 0.265, 24.768], [0.804, 0.223, 26.721], [4.307, 4.103, 25.251], [2.554, 5.511, 24.767], [7.868, 1.636, 22.85], [7.93, 6.762, 14.725], [6.058, 6.765, 26.353], [6.051, 5.514, 24.766], [6.081, 5.824, 22.666], [0.795, 6.939, 22.987], [7.068, 7.775, 16.856], [4.308, 0.222, 26.724], [5.236, 0.97, 18.052], [6.058, 8.238, 24.965], [3.203, 2.729, 17.552], [9.545, 5.515, 24.767], [7.742, 3.145, 21.468], [9.543, 0.401, 22.689], [9.557, 2.989, 24.964], [2.558, 1.516, 26.351], [0.887, 8.409, 21.487], [4.307, 5.471, 26.723], [4.456, 5.527, 17.269], [9.933, 6.871, 20.845], [1.942, 5.128, 18.099], [7.996, 0.861, 18.321], [2.478, 9.809, 21.117], [2.808, 7.851, 16.667], [6.636, 2.284, 18.292], [2.13, 6.913, 10.848], [4.288, 9.657, 23.082], [6.793, 8.222, 15.002], [5.94, 5.414, 13.004], [4.342, 1.666, 22.798], [2.763, 8.842, 18.362], [3.542, 6.401, 15.601], [3.608, 4.388, 18.356], [1.072, 9.962, 14.756], [7.882, 3.143, 19.339], [9.931, 0.064, 15.195], [5.355, 9.44, 11.835], [7.948, 6.982, 18.242], [4.008, 7.949, 12.264], [2.6, 2.308, 21.051], [5.234, 7.398, 14.958], [2.303, 7.103, 14.178], [9.424, 1.576, 20.82], [1.414, 4.983, 20.833], [6.832, 2.947, 16.737], [4.536, 0.657, 11.436], [0.628, 6.094, 19.351], [0.242, 0.038, 18.983], [6.708, 8.853, 13.255], [6.101, 1.857, 21.004], [6.92, 5.787, 18.863], [6.152, 4.392, 21.288], [8.025, 3.351, 14.111], [4.144, 4.332, 22.947], [9.7, 1.382, 18.971], [7.749, 5.184, 13.602], [5.201, 3.325, 18.975], [2.552, 8.945, 13.646], [6.453, 1.195, 13.749], [0.842, 9.661, 23.151], [4.919, 3.066, 12.59], [0.269, 2.835, 19.027], [7.273, 0.061, 10.856]]}, "structure_after_r2SCAN": {"cell_angstrom": [10.5, 10.5, 32.0], "elements": "Si O O O O O O Si O Si O O Si O Si Si O O O O O O O Si O Si Si Si O Si O O Si O Si O O O Si Si O O O O O O Si Si O O O O O O Si Si O O O O O Si Si O O O O Si O Si O Si O Hf Hf O Hf Hf Hf O O Hf Hf O O Hf Hf O Hf O O O O O O O Hf O Hf Hf O O O Hf O O O O O O Hf O O Hf O O O Hf O O O Hf O O O Hf O Hf O O O O O O O Hf Hf O Hf Hf O O O O O O O W O O W O O Sn Sn W O O W Sn W O O O O O O O O Sn O O O O O O O W Sn O Sn O O O O O", "tags": "000101010101000101100110101010011100000101101001111000110010110010111110122221212221221211212122211112212211221111111222222112211121212112212111111111111111111111111111111111111111111111", "positions_angstrom": [[4.192, 7.309, 6.342], [10.113, 2.678, 7.018], [5.676, 0.878, 5.22], [9.229, 5.781, 12.333], [7.445, 2.252, 6.725], [3.574, 5.237, 12.285], [2.158, 2.069, 6.496], [4.701, 4.534, 13.203], [2.629, 6.923, 6.114], [4.805, 2.19, 11.211], [1.363, 6.406, 8.442], [1.276, 8.979, 9.613], [7.486, 5.762, 8.676], [6.693, 7.176, 8.563], [5.198, 10.013, 6.039], [7.621, 1.624, 10.308], [8.448, 8.192, 6.475], [7.866, 5.443, 10.203], [5.357, 8.738, 10.023], [10.499, 6.681, 6.075], [5.989, 3.708, 5.352], [1.143, 1.197, 10.558], [9.853, 9.894, 11.047], [3.377, 1.341, 7.292], [8.247, 2.236, 11.697], [1.363, 6.176, 6.815], [8.028, 1.945, 13.302], [5.959, 2.256, 6.102], [4.479, 10.027, 13.789], [1.162, 3.162, 7.178], [6.44, 9.789, 7.06], [3.419, 2.791, 10.591], [1.156, 7.346, 9.739], [6.145, 2.318, 10.204], [8.837, 1.728, 7.323], [5.156, 6.067, 5.982], [8.263, 9.516, 8.878], [6.666, 4.734, 7.722], [5.213, 7.354, 9.18], [4.19, 1.275, 17.271], [4.788, 8.552, 5.436], [4.617, 1.355, 15.663], [4.657, 6.225, 10.178], [4.737, 2.256, 7.202], [6.417, 9.902, 15.607], [1.644, 3.34, 8.734], [6.424, 5.077, 6.128], [0.964, 10.075, 10.824], [10.165, 1.015, 16.545], [9.943, 6.235, 18.059], [1.493, 8.06, 19.237], [8.926, 6.031, 7.993], [8.643, 1.626, 8.93], [3.774, 10.405, 6.708], [5.531, 0.44, 14.727], [8.85, 6.523, 10.977], [4.245, 7.67, 7.94], [7.83, 5.786, 5.628], [3.088, 0.15, 17.548], [1.404, 4.589, 6.492], [8.029, 7.945, 11.051], [8.454, 9.387, 10.449], [8.938, 6.659, 6.482], [8.978, 0.225, 6.71], [1.79, 9.654, 12.124], [2.813, 1.052, 8.789], [10.178, 6.976, 10.234], [2.194, 2.159, 9.754], [9.345, 1.061, 13.766], [3.639, 6.569, 11.422], [4.224, 4.685, 14.734], [8.029, 9.513, 7.268], [6.494, 9.701, 21.264], [9.925, 1.56, 26.415], [4.677, 9.393, 25.314], [1.178, 7.954, 26.839], [6.426, 1.558, 26.416], [1.083, 3.142, 21.327], [9.925, 6.809, 26.414], [4.68, 6.896, 22.986], [2.927, 8.276, 25.022], [8.175, 9.396, 25.318], [2.926, 6.806, 26.411], [1.226, 4.327, 23.153], [1.173, 5.513, 26.781], [1.176, 4.142, 25.313], [10.014, 5.714, 22.698], [8.171, 5.516, 26.788], [2.934, 0.652, 22.661], [9.041, 9.208, 15.221], [8.177, 2.708, 26.842], [9.924, 9.47, 21.363], [6.426, 3.028, 25.026], [1.079, 1.662, 22.745], [8.177, 7.957, 26.842], [4.675, 7.954, 26.84], [8.175, 4.146, 25.316], [8.196, 4.425, 23.215], [8.085, 8.443, 21.502], [6.426, 0.556, 22.706], [8.152, 9.656, 23.204], [2.926, 3.026, 25.021], [4.674, 2.705, 26.84], [4.73, 8.382, 21.451], [8.171, 0.267, 26.79], [9.914, 0.307, 24.831], [4.075, 4.861, 20.107], [6.43, 7.218, 21.228], [1.178, 2.704, 26.839], [2.922, 0.302, 24.829], [2.882, 5.834, 22.694], [8.338, 6.916, 22.81], [8.37, 8.309, 19.422], [4.853, 3.147, 21.37], [9.824, 4.232, 21.278], [2.947, 7.294, 21.29], [4.69, 8.48, 19.425], [1.177, 9.392, 25.314], [9.925, 8.281, 25.026], [6.421, 0.306, 24.83], [1.173, 0.264, 26.783], [4.676, 4.144, 25.313], [2.923, 5.552, 24.829], [8.233, 1.673, 22.907], [8.152, 6.72, 14.68], [6.426, 6.806, 26.415], [6.42, 5.555, 24.828], [6.453, 5.86, 22.727], [1.148, 6.974, 23.041], [7.44, 7.816, 16.827], [4.676, 0.263, 26.786], [5.564, 0.997, 18.083], [6.427, 8.279, 25.027], [3.543, 2.758, 17.591], [9.914, 5.556, 24.829], [8.098, 3.182, 21.537], [9.91, 0.423, 22.765], [9.926, 3.03, 25.026], [2.926, 1.557, 26.413], [1.248, 8.44, 21.547], [4.676, 5.512, 26.784], [4.791, 5.532, 17.271], [10.294, 6.887, 20.893], [2.285, 5.188, 18.118], [8.297, 0.852, 18.425], [2.824, 9.856, 21.141], [3.203, 7.965, 16.693], [6.974, 2.302, 18.36], [2.171, 6.853, 10.867], [4.638, 9.699, 23.119], [7.039, 8.203, 15.001], [6.086, 5.359, 12.916], [4.71, 1.706, 22.852], [3.118, 8.89, 18.446], [3.789, 6.413, 15.689], [3.948, 4.414, 18.403], [1.326, 10.011, 14.757], [8.249, 3.157, 19.382], [10.143, 0.07, 15.105], [5.474, 9.416, 11.855], [8.289, 7.007, 18.254], [4.092, 7.93, 12.259], [2.964, 2.346, 21.096], [5.494, 7.36, 15.002], [2.515, 7.102, 14.27], [9.787, 1.591, 20.9], [1.781, 5.012, 20.874], [7.201, 2.918, 16.788], [4.606, 0.622, 11.443], [0.976, 6.12, 19.411], [0.533, 0.077, 18.969], [6.862, 8.808, 13.23], [6.464, 1.895, 21.048], [7.25, 5.811, 18.848], [6.509, 4.427, 21.341], [8.181, 3.34, 14.088], [4.497, 4.374, 22.991], [9.994, 1.421, 19.07], [7.882, 5.161, 13.576], [5.552, 3.366, 19.0], [2.724, 8.931, 13.693], [6.645, 1.164, 13.72], [1.218, 9.695, 23.195], [4.976, 3.035, 12.601], [0.592, 2.849, 19.058], [7.352, 0.047, 10.882]]}, "run_times": ["melt and quench of 2 cells with the learned potential PET-MAD, 64 runs (186 atoms): 2,515 to 9,291 s each on 4 vCPUs (AMD EPYC, Intel Xeon).", "r²SCAN relaxation, 127 runs (186 atoms): 167 to 864 s each on 16 vCPUs (AMD EPYC, Intel Xeon).", "HSE06 single point, 4 runs (186 atoms): 613 to 890 s each on 16 vCPUs (AMD EPYC)."]}